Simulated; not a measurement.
{"material": "amorphous As₄₃Ga₂₁S₂₇Se₉", "family": "infrared chalcogenide glasses", "design": {"base": "As", "second": "S", "second_percent": 27, "third": "Ga", "third_percent": 21, "fourth": "Se", "fourth_percent": 9}, "nominal_atomic_percent": {"As": 43.0, "Ga": 21.0, "S": 27.0, "Se": 9.0}, "method": "One cell of this glass, which learned potentials quenched from the melt and DFT then relaxed. One cell's values scatter about the glass's. The melts were cooled under a load, which was chosen to bring six trial glasses near their measured densities. So fast a quench leaves more disorder than a real glass has, and the composition may really crystallise or unmix. VASP then calculated the cells in r²SCAN+rVV10 at one k-point, without spin. A cell counts as relaxed if no force is over 0.15 eV/Å. A learned potential proposes how the ions follow a strain or a field, and directions in which it slides are pinned. That can leave one cell's modulus a fifth too high. The moduli are Voigt's averages, an upper bound. Neighbours are counted within 0.4 Å of the sum of their covalent radii but not across four-membered rings, and their means are over the atoms. The mean bond length averages each kind of bond's median. The formation energy is from the elements' crystals and molecules, whose runs had their own cutoff and k-meshes, with no correction. The electrons' responses are plain r²SCAN's. The spectrum is of independent electrons on a finer mesh, with the empty bands raised by HSE06's shift. Tauc's line is fitted where α is 100,000 to 400,000 per cm. The index is at 1550 nm, from that spectrum alone. The index leaves out the defects' absorption, below the Tauc gap or under 0.25 eV in r²SCAN. A nearly gapless cell's index can be a fifth from the others'.", "check_against_measurements": {"summary": "Against measurements on chalcogenide films and glasses, this method's mean error, and its root-mean-square error in a change, were: density 3% low and 4% (32 cases, and 1 with no value); Young's modulus 14% low and 20% (32 cases); index 7% high and 11% (18 cases); dielectric constant κ 4% high and 24% (8 cases, and 2 with no value); Tauc gap 22% low and 29% (27 cases). Over amorphous materials of all sorts, they were 1% high and 2% for 50 bond lengths, and 1% high and 13% for 53 coordination numbers. Between like materials the Tauc gap did no better than predicting no change. There were too few cases to judge dielectric constant κ. No formation energy or thermal conductivity was compared.", "properties": {"density": {"bar": "met", "least_change_taken_as_resolved": "10%"}, "Young's modulus": {"bar": "missed, with an error in a change of 20%, against a bar of 13% and 44% for predicting no change", "least_change_taken_as_resolved": "22%"}, "refractive index": {"bar": "missed, with an error in a change of 11%, against a bar of 3.5% and 22% for predicting no change", "least_change_taken_as_resolved": "13%"}, "mean bond length": {"bar": "missed, with an error in a change of 2.7% among films, against a bar of 2% and 22% for predicting no change", "least_change_taken_as_resolved": "4%"}, "mean coordination number": {"bar": "missed, with an error in a change of 13% (15% among films), against a bar of 10% and 69% for predicting no change", "least_change_taken_as_resolved": "17%"}}, "failed": {"Tauc gap, between like materials": "an error in a change of 29%, against a bar of 9% and 24% for predicting no change"}}, "atoms_in_the_cell": {"As": 43, "Ga": 21, "S": 27, "Se": 9}, "density_g_per_cm3": 4.077, "youngs_modulus_gpa": 32.549, "mean_coordination": 3.06, "mean_bond_length_angstrom": 2.401, "formation_energy_ev_per_atom": -0.27, "static_dielectric_constant": 11.257, "refractive_index": 2.87, "tauc_gap_ev": 1.517, "bulk_modulus_gpa": 24.447, "shear_modulus_gpa": 12.734, "electronic_dielectric_constant": 7.772, "hse06_gap_between_levels_at_gamma_ev": 1.488, "failures": [], "structure_from_the_learned_potential": {"cubic_cell_side_angstrom": 13.646, "positions_angstrom": {"As": [[8.617, 9.987, 1.578], [3.564, 2.502, 10.88], [10.979, 0.609, 3.517], [7.047, 8.037, 9.614], [11.292, 4.677, 5.818], [5.81, 4.861, 12.545], [10.831, 5.109, 0.224], [10.177, 12.231, 6.074], [12.588, 11.946, 5.924], [6.751, 1.411, 0.293], [1.874, 0.817, 10.161], [9.986, 3.81, 3.956], [4.905, 0.695, 1.851], [8.508, 8.158, 3.248], [4.733, 7.436, 10.329], [7.489, 5.094, 0.778], [11.846, 2.764, 2.679], [10.96, 13.291, 8.224], [7.813, 8.476, 11.938], [7.685, 2.913, 2.019], [9.605, 1.7, 5.286], [4.62, 4.135, 2.861], [6.347, 5.476, 4.13], [13.194, 5.408, 13.119], [3.952, 8.67, 8.326], [12.285, 1.795, 12.659], [3.654, 13.502, 8.735], [5.726, 12.327, 2.962], [5.188, 9.949, 2.474], [12.949, 0.549, 5.046], [6.599, 6.941, 2.186], [11.625, 1.695, 6.821], [3.758, 3.115, 7.5], [10.565, 2.722, 0.601], [8.107, 11.688, 3.362], [2.337, 1.117, 7.021], [4.109, 3.254, 13.314], [6.88, 9.742, 4.319], [2.757, 4.378, 9.4], [5.903, 10.049, 8.885], [5.189, 1.798, 9.097], [5.879, 2.169, 3.619], [3.484, 5.659, 12.914]], "Ga": [[3.101, 6.332, 5.172], [4.829, 12.895, 5.211], [9.972, 9.664, 11.721], [12.713, 8.058, 9.042], [13.531, 9.533, 12.423], [5.373, 11.404, 10.866], [0.086, 6.422, 6.738], [11.05, 9.914, 1.555], [11.137, 8.644, 5.701], [7.864, 12.302, 12.465], [1.023, 11.584, 1.278], [9.964, 4.603, 11.7], [1.815, 12.702, 11.828], [6.191, 10.777, 6.585], [2.263, 9.985, 9.546], [1.688, 7.497, 1.777], [10.189, 5.68, 8.511], [12.932, 10.979, 3.778], [9.446, 2.396, 9.786], [3.286, 9.934, 3.988], [12.654, 11.584, 9.583]], "S": [[9.134, 3.774, 7.999], [1.959, 13.332, 0.307], [1.487, 9.498, 0.426], [3.886, 10.893, 6.019], [8.277, 3.109, 11.554], [13.173, 8.688, 6.814], [11.545, 8.697, 13.224], [9.508, 10.1, 6.36], [2.225, 6.389, 7.263], [12.353, 11.827, 1.674], [6.248, 13.388, 11.268], [8.289, 13.496, 0.694], [6.673, 12.96, 6.499], [5.26, 6.899, 5.479], [0.978, 11.528, 8.494], [13.092, 5.494, 4.822], [9.075, 0.255, 9.186], [3.727, 6.787, 1.168], [12.043, 8.868, 3.519], [1.953, 8.074, 4.039], [9.818, 6.541, 10.531], [6.551, 10.298, 12.571], [12.574, 5.796, 8.681], [3.227, 10.876, 11.462], [13.272, 11.753, 11.817], [9.98, 11.86, 11.984], [3.382, 0.91, 5.017]], "Se": [[0.884, 8.2, 10.647], [9.772, 6.685, 6.252], [13.478, 6.099, 1.737], [1.646, 11.685, 3.58], [11.728, 3.008, 10.612], [0.494, 3.163, 13.232], [4.986, 5.265, 9.34], [11.045, 9.695, 9.493], [2.629, 4.26, 4.128]]}}, "structure_relaxed_by_dft": {"cubic_cell_side_angstrom": 13.662, "positions_angstrom": {"As": [[8.657, 9.972, 1.562], [3.594, 2.551, 10.91], [10.959, 0.535, 3.596], [7.063, 8.068, 9.636], [11.399, 4.668, 5.797], [5.88, 4.905, 12.571], [10.811, 5.07, 0.199], [10.249, 12.178, 6.018], [12.677, 11.918, 5.952], [6.77, 1.41, 0.372], [1.879, 0.87, 10.225], [10.087, 3.808, 3.929], [4.844, 0.711, 1.876], [8.529, 8.158, 3.266], [4.73, 7.513, 10.358], [7.558, 5.021, 0.821], [11.906, 2.656, 2.668], [10.925, 13.29, 8.197], [7.83, 8.485, 11.962], [7.717, 2.874, 2.139], [9.629, 1.753, 5.334], [4.588, 4.129, 2.831], [6.361, 5.45, 4.115], [13.199, 5.409, 13.1], [3.968, 8.751, 8.327], [12.297, 1.774, 12.644], [3.655, 13.576, 8.773], [5.681, 12.343, 2.968], [5.161, 9.963, 2.482], [12.963, 0.518, 5.066], [6.662, 6.909, 2.162], [11.66, 1.667, 6.9], [3.781, 3.156, 7.534], [10.571, 2.678, 0.574], [8.123, 11.748, 3.283], [2.319, 1.173, 7.061], [4.193, 3.261, 13.317], [6.907, 9.775, 4.279], [2.766, 4.416, 9.445], [5.94, 10.112, 8.875], [5.227, 1.843, 9.168], [5.827, 2.167, 3.66], [3.53, 5.671, 12.919]], "Ga": [[3.115, 6.336, 5.189], [4.797, 12.923, 5.235], [9.974, 9.705, 11.725], [12.695, 8.107, 9.041], [13.542, 9.568, 12.415], [5.38, 11.449, 10.886], [0.126, 6.43, 6.778], [11.088, 9.929, 1.542], [11.171, 8.607, 5.686], [7.829, 12.301, 12.529], [1.039, 11.584, 1.261], [9.93, 4.571, 11.683], [1.826, 12.725, 11.846], [6.194, 10.8, 6.544], [2.261, 10.038, 9.554], [1.651, 7.472, 1.806], [10.202, 5.666, 8.503], [12.993, 10.965, 3.795], [9.423, 2.358, 9.768], [3.29, 9.928, 4.038], [12.642, 11.657, 9.557]], "S": [[9.171, 3.745, 7.967], [1.95, 13.367, 0.315], [1.469, 9.491, 0.412], [3.868, 10.902, 6.071], [8.223, 3.081, 11.518], [13.204, 8.708, 6.819], [11.561, 8.709, 13.217], [9.535, 10.084, 6.309], [2.272, 6.404, 7.315], [12.376, 11.847, 1.697], [6.225, 13.444, 11.353], [8.269, 13.47, 0.791], [6.667, 13.0, 6.505], [5.289, 6.91, 5.44], [0.998, 11.617, 8.521], [13.188, 5.524, 4.827], [9.045, 0.199, 9.174], [3.704, 6.802, 1.165], [12.077, 8.861, 3.508], [1.933, 8.079, 4.059], [9.779, 6.531, 10.521], [6.533, 10.287, 12.601], [12.583, 5.833, 8.712], [3.229, 10.89, 11.491], [13.275, 11.797, 11.814], [9.96, 11.907, 12.016], [3.316, 0.918, 5.035]], "Se": [[0.87, 8.245, 10.625], [9.811, 6.628, 6.221], [13.447, 6.074, 1.719], [1.674, 11.696, 3.569], [11.7, 2.988, 10.6], [0.487, 3.162, 13.18], [4.991, 5.346, 9.359], [11.017, 9.746, 9.463], [2.597, 4.287, 4.125]]}}, "run_times": ["melt and quench on a learned NEP in LAMMPS, and an anneal on PET-MAD-S 1.6, 6 runs (100 atoms): 1,408 to 1,564 s each on 4 vCPUs (AMD EPYC).", "r²SCAN+rVV10 relaxation in VASP, 6 runs (100 atoms): 268 to 930 s each on 16 vCPUs (AMD EPYC, Intel Xeon).", "r²SCAN response to a field in VASP, 3 runs (100 atoms): 1,107 to 4,191 s each on 16 vCPUs (AMD EPYC, Intel Xeon).", "r²SCAN+rVV10 force constants in VASP, 3 runs (100 atoms): 432 to 1,183 s each on 16 vCPUs (AMD EPYC, Intel Xeon).", "r²SCAN+rVV10 elastic constants in VASP, 6 runs (100 atoms): 862 to 1,085 s each on 16 vCPUs (AMD EPYC).", "HSE06 levels in VASP, 4 runs (100 atoms): 109 to 199 s each on 16 vCPUs (AMD EPYC, Intel Xeon).", "r²SCAN optical spectrum in VASP, 4 runs (100 atoms): 579 to 621 s each on 16 vCPUs (AMD EPYC, Intel Xeon).", "r²SCAN response to a field in VASP, with no result: 136 s on 16 vCPUs (AMD EPYC)."]}